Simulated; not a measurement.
{"formula": "ScV2Fe9", "space_group": "R-3m", "property": "plasma frequency and Fermi velocity", "method": {"name": "r²SCAN", "program": "The DFT code and BoltzTraP2 26.3.1", "known_error": "In our tests on 28 metals, its plasma frequencies missed the measured ones by 13% in the median and were mostly too high, most of all in the magnets Fe and FeSn, at 1.7 and 2.6 times the measured."}, "notes": ["BoltzTraP2 interpolated the bands from 1030 irreducible k-points. The sums over the Fermi surface are at 300 K, without spin–orbit coupling. The plasma frequency is Drude's, unscreened. All electrons are taken to have one mean free path λ, which isn't calculated. Correlations that make electrons heavier are left out.", "These are the figures of the magnetic order that is given, and can change much with that order.", "The remaining notes are on the crystal's structure and ground state.", "r²SCAN puts the magnetic metals Cr, Fe and Co too low in energy beside many of their compounds, so one that has been made can seem unstable, most of all where that element is among its competing phases.", "r²SCAN can give a metal moments that are too large, or that the real one lacks, and can choose the wrong order."], "values": {"plasma_frequency_eV": 2.97, "rms_fermi_velocity_1e5_m_per_s": 2.74, "resistivity_times_mean_free_path_1e-16_ohm_m2": 21.0, "lowest_plasma_frequency_eV": 2.32, "highest_plasma_frequency_eV": 3.24, "resistivity_times_mean_free_path_along_best_axis_1e-16_ohm_m2": 18.1, "resistivity_times_mean_free_path_along_worst_axis_1e-16_ohm_m2": 30.3, "spin_polarisation_of_current_percent": 64}, "structure": {"cell": {"a": 4.854, "c": 23.448}, "sites": [["Sc", "3a", 0, 0, 0], ["V", "6c", 0, 0, 0.1437], ["Fe", "3b", 0, 0, 0.5], ["Fe", "6c", 0, 0, 0.333], ["Fe", "18h", 0.1659, 0.8341, 0.2474]], "relaxed_in": "r²SCAN", "starting_structure": "a calculated one from the Alexandria database"}, "ground_state": {"method": "r²SCAN", "program": "dft", "energy_above_hull_meV_per_atom": 100, "magnetic_order": "ferrimagnetic"}, "notes_on_the_results": {"notes": ["The plasma frequency is 3.24 eV in the ab plane and 2.32 along c, with a root mean square of 2.97.", "The resistivity times λ is 18.1 × 10⁻¹⁶ Ω m² in the ab plane and 30.3 along c, with a harmonic mean of 21.0.", "The mean plasma frequency is 2.68 eV for the majority spin and 1.26 eV for the minority spin, which add in squares. In these sums the two spins have 0.15 and 0.45 states per eV and atom, with root-mean-square velocities of 5.00 and 1.35 × 10⁵ m/s. With one relaxation time, the current's spin polarisation is 64%, in favour of the majority spin."]}, "run_times": {"this_property": ["r²SCAN single point with band energies, 9 runs (12 atoms, 500 k-points, spin-polarised): from 16 s (bands at 58 k-points) to 98 s (bands at 320 k-points) on 16 vCPUs, summing to 7.5 min.", "BoltzTraP2, band interpolation and Boltzmann transport, 4 runs (12 atoms, 14 bands): from 8 s (396 irreducible k-points) to 18 s (1,030 irreducible k-points) on 4 vCPUs (AMD EPYC), summing to 45 s.", "Together these used 2.1 vCPU-hours."]}}